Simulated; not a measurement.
{"formula": "Pd14PtIn", "space_group": "Amm2", "property": "electric field gradients and quadrupole couplings", "method": {"name": "r²SCAN", "program": "our DFT code", "known_error": "These runs use our DFT code's usual PAW data, as the ground state did."}, "notes": ["The gradients are for atoms at rest. Vzz is the tensor's principal value of largest size. A coupling is the size of eQVzz/h, for the isotope's tabulated quadrupole moment Q (Stone, IAEA, INDC(NDS)-0833, 2021). A site's number counts its element's sites in the structure's order.", "Spin–orbit coupling is left out, which can move the gradients at and beside Pt and In. In our tests it moved some heavy elements' by next to nothing, and Bi's in Bi₂Se₃ by over half.", "We haven't compared a gradient at Pt with measurement, so the known error doesn't cover it.", "The gradients are those of the magnetic state, whose order, uneven filling of the orbitals or slight distortion can give a site a gradient or an asymmetry that the structure's symmetry forbids. Where it makes a site's atoms differ, the largest is given. An NQR line leaves out the hyperfine field of that order, which would split it."], "caution": "Some of these results are doubtful; see the notes after them.", "values": {"sites": {"Pd1": {"Vzz_1e21_V_per_m2": 0.4, "asymmetry": 0.58, "isotope": "105Pd", "quadrupole_coupling_size_MHz": 6.31, "highest_NQR_line_MHz": 1.79}, "Pd2": {"Vzz_1e21_V_per_m2": null}, "Pd3": {"Vzz_1e21_V_per_m2": -0.8, "asymmetry": 0.33, "isotope": "105Pd", "quadrupole_coupling_size_MHz": 12.7, "highest_NQR_line_MHz": 3.73}, "Pd4": {"Vzz_1e21_V_per_m2": -1.29, "asymmetry": 0.21, "isotope": "105Pd", "quadrupole_coupling_size_MHz": 20.6, "highest_NQR_line_MHz": 6.12}, "Pd5": {"Vzz_1e21_V_per_m2": null}, "Pd6": {"Vzz_1e21_V_per_m2": 2.46, "asymmetry": 0.02, "isotope": "105Pd", "quadrupole_coupling_size_MHz": 39.2, "highest_NQR_line_MHz": 11.8}, "Pd7": {"Vzz_1e21_V_per_m2": -0.62, "asymmetry": 1.0, "isotope": "105Pd", "quadrupole_coupling_size_MHz": 9.89, "highest_NQR_line_MHz": 2.62}, "Pt": {"Vzz_1e21_V_per_m2": 1.74, "asymmetry": 0.83, "Vzz_axis": "along b (towards a neighbouring In)"}, "In": {"Vzz_1e21_V_per_m2": -1.25, "asymmetry": 0.6, "isotope": "115In", "quadrupole_coupling_size_MHz": 23.4, "highest_NQR_line_MHz": 3.78}}}, "structure": {"cell": {"a": 9.123, "b": 5.57, "c": 9.597}, "sites": [["Pd", "2a", 0, 0, 0.0004], ["Pd", "2a", 0, 0, 0.5], ["Pd", "4c", 0.2479, 0, 0.6677], ["Pd", "4c", 0.2494, 0, 0.1681], ["Pd", "4d", 0, 0.2497, 0.2502], ["Pd", "4e", 0.5, 0.2497, 0.0858], ["Pd", "8f", 0.2492, 0.2494, 0.4179], ["Pt", "2b", 0.5, 0, 0.3345], ["In", "2b", 0.5, 0, 0.8351]], "relaxed_in": "r²SCAN", "starting_structure": "a calculated one from the Alexandria database"}, "ground_state": {"method": "r²SCAN", "program": "our DFT code", "energy_above_hull_meV_per_atom": 26, "magnetic_order": "ferromagnetic"}, "notes_on_the_results": {"notes": ["In 10²¹ V/m², Vzz comes out as −0.3 (asymmetry 0.82) at Pd2 and −0.5 (asymmetry 0.23) at Pd5. That isn't given as a value, since it changes much with the k-points.", "At Pt, a coarser mesh of k-points changes the gradient by 10%.", "By Löwdin's projections in our DFT code, Pt's d orbitals hold 9.03 electrons, and dxy + dx²−y² − (dxz + dyz)/2 − dz² is −0.04, with z along the axis of Vzz. These counts move charge from anions to cations, so they compare only between sites with like neighbours, and to about 0.03 electron. A positive imbalance makes Vzz more positive, but uneven p orbitals, which aren't counted, often outweigh it.", "The gradient at Pd1, Pd3, Pd4, Pd6, Pd7 and Pt is what is left of large parts that cancel. In our repeats of gradients over 0.3 × 10²¹ V/m² that passed our other checks, our DFT code's and VASP's sizes differed by over a quarter at 3 of 36 sites of Pd.", "At Pd1, Pd3, Pd4, Pd6, Pd7 and In, a coarser mesh of k-points may change the gradient by up to a quarter, or by 0.04 × 10²¹ V/m² where it is small.", "Where the asymmetry is near 1, Vzz's sign and axis say little.", "The remaining notes are on the crystal's structure and ground state.", "DFT often gives a metal weak moments that the real one lacks, so this one's may not be real."]}, "run_times": {"this_property": ["Our DFT code, r²SCAN single point with electric field gradients (16 atoms, 864 k-points, spin-polarised): 5.2 min on 16 vCPUs (Intel Xeon).", "Our DFT code, r²SCAN single point with electric field gradients on a coarser k-mesh as a check (16 atoms, 360 k-points, spin-polarised): 86 s on 16 vCPUs (Intel Xeon).", "Our DFT code, r²SCAN single point (16 atoms, 1,008 k-points, spin-polarised): 6.0 min on 16 vCPUs (Intel Xeon).", "Together these used 3.4 vCPU-hours."]}}